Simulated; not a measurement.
{"formula": "CsF5", "space_group": "P6_3/mmc", "property": "effective masses", "method": {"name": "r²SCAN without spin–orbit coupling or phonons, as the bare bands' conductivity masses, averaged over each edge's carriers at 300 K", "program": "The DFT code and BoltzTraP2 26.3.1"}, "notes": ["A carrier's mass is the harmonic mean over directions.", "The distance to the next band is the least at one k-point, among the states within 0.1 eV of the edge.", "Values are capped at 50 mₑ. A heavier mass is only rough, and the interpolation's noise can make it far too light.", "The remaining notes are on the crystal's structure and ground state.", "DFT overbinds the F₃⁻ ion. In our test of the free ion, F⁻ and F₂ bind by 1.03 eV in CCSD(T), but by 1.76 in r²SCAN and 1.24 in HSE06. So a crystal that holds it can seem more stable than it is, by about that difference for each ion. In our tests on three salts of Br₃⁻ and I₃⁻, which are measured from the solid halogens, r²SCAN and HSE06 differed by under 0.1 eV, against 0.6 to 0.7 for those of F₃⁻.", "The gap of a halide in r²SCAN is typically 25 to 35% too narrow, by our tests."], "caution": "Some of these results are doubtful; see the notes after them.", "values": {"electron_mass_mₑ": 4.6, "electron_masses_by_direction_mₑ": {"in the ab plane": "over 50", "along c": 1.5}, "electron_density_of_states_mass_mₑ": 14, "effective_density_of_conduction_states_at_300_K_per_cm3": 1.3e+21, "conduction_bottom_at": "Γ", "distance_to_the_next_conduction_band_eV": 0.33, "hole_mass_mₑ": 9.3, "hole_masses_by_direction_mₑ": {"in the ab plane": "over 50", "along c": 3.4}, "hole_density_of_states_mass_mₑ": 17, "effective_density_of_valence_states_at_300_K_per_cm3": 1.8e+21, "valence_top_at": "K", "distance_to_the_next_valence_band_eV": 0.0}, "structure": {"cell": {"a": 5.454, "c": 9.145}, "sites": [["Cs", "2c", "1/3", "2/3", 0.25], ["F", "2d", "1/3", "2/3", 0.75], ["F", "4e", 0, 0, 0.1733], ["F", "4f", "1/3", "2/3", 0.5629]], "relaxed_in": "r²SCAN", "starting_structure": "a calculated one from the Alexandria database"}, "ground_state": {"method": "r²SCAN", "program": "dft", "energy_above_hull_meV_per_atom": 59, "magnetic_order": "none"}, "notes_on_the_results": {"notes": ["Electrons, whose edge lies at Γ: 270 mₑ in the ab plane and 1.54 along c, with a harmonic mean of 4.55. Their density-of-states mass, with all bands and valleys, is 13.6 mₑ. At the edge's own wavevector, the next band lies 0.53 eV higher. Among the states within 0.1 eV of the edge, that vertical distance falls to about 0.33 eV.", "Holes, whose edge lies at K: 73 mₑ in the ab plane and 3.40 along c, with a harmonic mean of 9.33. Their density-of-states mass, with all bands and valleys, is 17.3 mₑ. At the edge's own wavevector, the next band lies 0.15 eV lower. Among the states within 0.1 eV of the edge, that vertical distance falls to zero.", "HSE06 puts the valence top at L, so the holes' masses may differ from these.", "The gap of these bands, 1.70 eV, is well under HSE06's with spin–orbit coupling, 3.44, so their edges may be other states than the real ones, or have other shapes.", "The remaining notes are on the crystal's structure and ground state.", "The crystal's relaxation began in space group P2_1/m with 12 atoms in the primitive cell, and ended within 0.03 Å of the higher symmetry of space group P6_3/mmc."], "on_the_method": {"known_error": "We have no test on bands as narrow as its electrons' and holes', whose masses depend strongly on the functional, and whose real carriers often hop as small polarons."}}, "run_times": {"this_property": ["r²SCAN single point with band energies, 5 runs (12 atoms, 48 k-points): from 6 s (bands at 86 k-points) to 24 s (bands at 252 k-points) on 16 vCPUs, summing to 64 s.", "r²SCAN single point with band energies (12 atoms, 48 k-points, bands at 1 k-point): 15 s on 4 vCPUs (Intel Xeon).", "BoltzTraP2, band interpolation and Boltzmann transport (12 atoms, 8 bands, 587 irreducible k-points): 9 s on 4 vCPUs (AMD EPYC).", "Together these used 19 vCPU-minutes."]}}